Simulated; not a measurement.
{"formula": "Tl2HgNp3O12", "space_group": "C2/m", "property": "relaxed structure and formation energy", "method": {"name": "r²SCAN", "program": "dft", "known_error": "On compounds of Pa to Cm in our tests, with or without rVV10, it missed over 50 measured formation enthalpies by 0.07 to 0.08 eV per atom and 147 volumes by 2.2% on average."}, "notes": ["The values with spin–orbit coupling rest on a further run, with no atom moved and the spins started along c. All the others leave it out. With Pa to Cm we haven't tested the coupling's effect on the formation energy against measurement, and it can differ much between functionals and between programs.", "The hull is built from a list of measured and predicted phases of these elements, in the same method. Most of those were relaxed by a learned potential and then loosely by DFT, which in a few left the potential's cell as it was.", "In our tests the cohesive energies of Th to Cm missed by up to 1 eV per atom.", "Without spin–orbit coupling, which lowers free atoms of Tl, Pb, Bi and Po, the cohesive energy is too high.", "A label such as Np1 counts that element's sites, in the structure's order.", "Our list of phases has no other structure of this formula, so none was compared.", "A partly filled 5f shell has several states in r²SCAN, and a calculation can end in one that is up to 0.1 eV per atom above the lowest, with another gap and another ranking of the magnetic orders. An order of the 5f electrons can distort a crystal far more here than it really does: in our tests it strained a cubic one by 3.5%.", "The moments on neptunium are the spins alone, without the orbital moment, which opposes the spin and is usually as large or larger. The real moments on neptunium, and their order, may be quite different, or they may vanish.", "Neptunium has no stable isotope, so this crystal is radioactive.", "With spin–orbit coupling a gap in r²SCAN is usually too narrow, so it needn't be nearer the real one than the gap without.", "r²SCAN can choose the wrong magnetic order, or give one to a crystal that really has none."], "caution": "Some of these results are doubtful; see the notes after them.", "values": {"formation_energy_eV_per_atom": -2.181, "energy_above_hull_meV_per_atom": 54, "cohesive_energy_eV_per_atom": 5.06, "band_gap_eV": 0.83, "gap_is_direct": false, "least_direct_gap_eV": 0.84, "density_g_per_cm3": 7.78, "volume_Å3_per_atom": 17.94, "magnetic_order": "ferromagnetic", "kind_of_order_is_decided_in_this_method": false, "net_moment_μB_per_formula_unit": 1.0, "formation_energy_with_spin_orbit_eV_per_atom": -2.207, "band_gap_with_spin_orbit_eV": 0.61, "dimensions_of_bonding": 3, "is_polar": false, "nearest_neighbours_Å": {"Np–O": 1.79, "Hg–O": 2.01, "Tl–O": 2.74}, "neighbours": {"Tl": "6 O (2 at 2.74, 2 at 3.11 and 2 at 3.23 Å, the nearest two 72° apart) [2 more O at 3.66 Å]", "Hg": "2 O at 2.01 Å (180° apart) [6 more O at 2.88 to 2.94 Å]", "Np1": "6 O at 2.06 Å [NpO₆ octahedron]", "Np2": "6 O (2 at 1.79, 2 at 2.13 and 2 at 2.14 Å, the nearest two 180° apart) [NpO₆ octahedron, uneven bonds]", "O1": "1 Hg at 2.01 Å, 1 Np at 2.06 Å and 1 Tl at 2.74 Å", "O2": "2 Np at 2.13 Å (137° apart) and 1 Tl at 2.74 Å", "O3": "2 Np at 2.06 and 2.14 Å (144° apart) and 1 Tl at 3.23 Å", "O4": "1 Np at 1.79 Å and 1 Tl at 3.11 Å"}, "shortest_distances_of_other_pairs_Å": {"Hg–Np": 3.62, "Np–Np": 3.97}, "lowest_mixture_of_other_formulas": [{"formula": "HgNpO4", "space_group": "Cmmm", "share_of_atoms": 0.333, "formation_energy_eV_per_atom": -2.122, "structure_is_from": "our own calculations"}, {"formula": "Tl2Np2O7", "space_group": "Imma", "share_of_atoms": 0.306, "formation_energy_eV_per_atom": -2.484, "structure_is_by_analogy": true}, {"formula": "NpO3", "space_group": "I4/mcm", "share_of_atoms": 0.222, "formation_energy_eV_per_atom": -2.971, "structure_is_by_analogy": true}, {"formula": "Tl2O3", "space_group": "Ia-3", "share_of_atoms": 0.139, "formation_energy_eV_per_atom": -0.783, "structure_is_from": "the Materials Project"}], "energy_above_that_mixture_meV_per_atom": 54}, "structure": {"cell": {"a": 12.868, "b": 7.944, "c": 7.246, "beta": 119.32}, "sites": [["Tl", "4i", 0.3269, 0, 0.5344], ["Hg", "2a", 0, 0, 0], ["Np", "2c", 0, 0, 0.5], ["Np", "4e", 0.25, 0.25, 0], ["O", "4i", 0.083, 0, 0.3185], ["O", "4i", 0.2527, 0, 0.1102], ["O", "8j", 0.1179, 0.1842, 0.6842], ["O", "8j", 0.1378, 0.3025, 0.069]], "relaxed_in": "r²SCAN", "before_relaxation": {"source": "a calculated one from the Alexandria database", "space_group": "R-3m", "cell": {"a": 8.04, "c": 18.395}, "sites": [["Tl", "6c", 0, 0, 0.3506], ["Hg", "3a", 0, 0, 0], ["Np", "9d", 0.5, 0, 0.5], ["O", "18h", 0.1247, 0.8753, 0.1772], ["O", "18h", 0.1502, 0.8498, 0.9367]]}}, "notes_on_the_results": {"notes": ["DFT reaches this structure both by itself and after a learned potential has taken the relaxation's first steps. No distortion of lower symmetry was looked for, except any that an order of spins or orbitals brings, so the crystal may be unstable against one.", "The crystal's relaxation began in space group R-3m with 18 atoms in the primitive cell, and didn't keep that symmetry.", "Through its 6 O, Tl shares edges with 2 Np, and corners with 5 Np. Through its 6 O, Np1 shares corners with 6 Tl and 4 Np (Np–O–Np 144°). Through its 6 O, Np2 shares edges with 2 Tl, and corners with 2 Tl and 4 Np (Np–O–Np 137 to 144°). That count leaves out Hg.", "The formation energy is relative to hcp Tl, solid Hg, α-Np and O₂ molecules.", "The magnetic order is undecided, since the lowest states are too close to rank with confidence.", "The band gap runs from the top of the valence bands at the zone-boundary point k = (0, 0, 0.5) in the majority spin to the bottom of the conduction bands at the zone-boundary point k = (0, 0, 0.5) in the other. The least direct gap within one spin lies at the zone-boundary point k = (0, 0, 0.5). r²SCAN puts the filled 5f levels of neptunium too high and the empty ones too low, so the real gap may be much wider than r²SCAN's, as it was by 1.5 to 2 eV in our tests of three dioxides. Here k is in the reciprocal axes of the conventional cell.", "Spin–orbit coupling changes the gap by at most a third, and on average narrows the direct gaps by under a third of the least one, so the bands are taken not to be inverted by it."]}, "run_times": {"relaxation_and_ground_state": ["The learned potential PET-OMat, first guess at the structure, which DFT may not use (18 atoms): 12 s on 4 vCPUs (AMD EPYC).", "r²SCAN single point, 5 runs (18 atoms): from 23 s (108 k-points, light settings) to 63 s (98 k-points, spin-polarised, light settings) on 4 vCPUs (Intel Xeon), summing to 4.2 min.", "r²SCAN single point, 22 runs (spin-polarised): from 19 s (18 atoms, 108 k-points, light settings) to 30 min (36 atoms, 54 k-points, light settings) on 16 vCPUs (Intel Xeon), summing to 1.8 h.", "r²SCAN relaxation, 18 runs (spin-polarised): from 73 s (18 atoms, 5×5×5 k-mesh, 2 steps) to 37 min (36 atoms, 108 k-points, 25 steps) on 16 vCPUs (Intel Xeon), summing to 2.5 h.", "r²SCAN single point with band energies, 3 runs (18 atoms, spin-polarised): from 59 s (48 k-points, bands at 12 k-points) to 2.8 min (196 k-points, bands at 145 k-points) on 16 vCPUs (Intel Xeon), summing to 5.4 min.", "r²SCAN+SOC single point with band energies, 2 runs (18 atoms, 48 k-points): 3.5 min (bands at 12 k-points) and 12 min (with a search for the band edges over many further k-points) on 16 vCPUs (Intel Xeon).", "Together these used 74 vCPU-hours."]}}